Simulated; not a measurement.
{"formula": "AgZnInSe3", "space_group": "Cm", "property": "point defect", "of": {"defect": "Mg on In's site"}, "method": {"name": "HSE06 supercell at one k-point, with the atoms held where r²SCAN+rVV10 left them after a search in PBEsol, and corrected for its size", "program": "VASP 6.6.1, with our DFT code for the band gap and the permittivities, and pydefect 0.10.1 for the correction", "known_error": "Only two deep acceptors' levels were checked, which were 0.06 and 0.13 eV deeper than measured."}, "notes": ["Charges from +1 to −1 were calculated, in a supercell of 48 atoms whose images lie 10.2 Å apart. There, at one mean-value k-point, away from Γ, VASP relaxed eight defect structures with PBEsol, and then, with r²SCAN+rVV10, the best at each charge that the defect held. A relaxation stops, often at its first step in the second functional, once it is predicted to gain under 4 meV more in the first or 8 meV in the second, and that gain is counted. One that runs out of steps may have up to 50 meV left. The size correction (after Kumagai and Oba) uses a static permittivity of 9.7 to 10.5 by axis, from our DFT code's perturbation theory with r²SCAN. That functional gives this crystal a direct gap of only 0.42 eV, so the permittivity is a rough one, from a coarse k-mesh that avoids the points of high symmetry.", "Only the nearest neighbours are listed, so longer bonds may be left out.", "The remaining notes are on the crystal's structure and ground state.", "r²SCAN+rVV10 puts Cu's and Ag's filled d levels too high, so such a compound's gap is typically 0.6 to 1.1 eV too narrow, and can close."], "caution": "Some of these results are doubtful; see the notes after them.", "structure": {"cell": {"a": 13.861, "b": 4.132, "c": 5.985, "beta": 115.6}, "sites": [["Ag", "2a", 0, 0, 0], ["Zn", "2a", 0.3405, 0, 0.3465], ["In", "2a", 0.6696, 0, 0.6629], ["Se", "2a", 0.1792, 0, 0.9424], ["Se", "2a", 0.496, 0, 0.2661], ["Se", "2a", 0.8344, 0, 0.5642]], "relaxed_in": "r²SCAN+rVV10", "starting_structure": "a calculated one, made by putting other elements into a structure from the Materials Project or the Crystallography Open Database and relaxing it with the learned potential PET-OMat"}, "values": {"host_band_gap_eV": 0.95, "stable_charges": [0, -1], "transition_levels": [{"charges": "0/-1", "above_valence_band_eV": null, "below_conduction_band_eV": null}]}, "ground_state": {"method": "r²SCAN+rVV10", "program": "our DFT code", "energy_above_hull_meV_per_atom": 18, "magnetic_order": "none"}, "notes_on_the_results": {"notes": ["VASP then ran HSE06 on two of the defect's structures and on the perfect cell, with the atoms held. Those are the states that were stable in r²SCAN or might become so, and the hybrid hasn't tested any other charge. The valence-band top is the perfect cell's highest level, moved by r²SCAN's step from its k-point to the true top, and the gap of 1.0 eV is HSE06's by our DFT code.", "A carrier that is widely spread in r²SCAN isn't shown to be localised in the hybrid. In so small a cell its exchange with itself and the size correction then make its level too deep, so that isn't settled. In our tests such acceptors came out 0.15 to 0.35 eV deeper than measured.", "As the Fermi level rises through the gap, the defect's charge goes from 0 to −1. (0/−1) isn't settled, and came out 0.00 eV above the valence-band top and 0.95 eV below the conduction-band bottom. No positive state was found to be stable in the gap.", "Counting from the valence-band top, the study from r²SCAN+rVV10's energies, in the same gap, has (0/−1) not settled.", "At a charge of −1, it has 4 Se at 2.50 to 2.58 Å, where In had 4 Se at 2.55 to 2.63 Å. At a charge of 0, with one unpaired electron and 50% of the atoms' spin on three Se, it has 4 Se at 2.52 to 2.57 Å, where In had 4 Se at 2.55 to 2.63 Å."]}, "run_times": {"this_property": ["Our DFT code, r²SCAN single point, 2 runs (6 atoms): 14 s (64 k-points) and 22 s (243 k-points) on 4 vCPUs (AMD EPYC).", "Our DFT code, r²SCAN single point with band energies (6 atoms, 144 k-points, bands at 283 k-points): 15 s on 16 vCPUs (AMD EPYC).", "Our DFT code, r²SCAN single point with band energies, 2 runs (6 atoms): 9 s (135 k-points, bands at 4 k-points) and 14 s (144 k-points, bands at 10 k-points) on 4 vCPUs (AMD EPYC).", "Our DFT code, HSE06 single point with band energies (6 atoms, 135 k-points, bands at 1 k-point): 85 s on 16 vCPUs (AMD EPYC).", "Our DFT code, HSE06 single point (6 atoms, 135 k-points): 72 s on 16 vCPUs (AMD EPYC).", "Our DFT code, r²SCAN DFPT permittivity and Born charges with their ground state (6 atoms, 48 k-points): 2.8 min on 4 vCPUs (AMD EPYC).", "Our DFT code, r²SCAN DFPT Γ-point phonons with their ground state (6 atoms, 48 k-points): 4.2 min on 16 vCPUs (AMD EPYC).", "pydefect, finite-size charge corrections, 15 runs: 2 to 4 s each on 4 vCPUs, summing to 36 s.", "Its runs, timed or not, include those on the perfect crystal, and the semilocal search for the defect's structures."]}}